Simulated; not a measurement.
{"formula": "Fe3TiSb2(PO4)6", "space_group": "P1", "property": "a calculation that gave no result", "of": {"calculation": "a slab", "settings": {"faces": 3, "most_electrons": 3000, "hybrid_electrons": 1200, "states": true, "thickness": 12, "hybrid": true}, "face": "(1 1 2)"}, "method": {"name": "a slab, for the crystal as relaxed in r²SCAN+U (U = 2.5 eV on Fe and 1.4 eV on Ti)", "program": "dft"}, "notes": ["The remaining notes are on the crystal's structure and ground state.", "In our tests on oxides, the gap in r²SCAN with a U missed measured ones by 0.5 eV on average, and was about as often too wide as too narrow.", "r²SCAN+U can choose the wrong magnetic order, or give one to a crystal that really has none.", "With a U, an order of the d orbitals can distort a crystal far more than it really does."], "caution": "The crystal's structure or ground state is in some doubt; see the notes after the results.", "structure": {"cell": {"a": 8.606, "b": 8.608, "c": 8.895, "alpha": 61.13, "beta": 61.55, "gamma": 60.01}, "sites": [["Fe", "1a", 0, 0, 0], ["Fe", "1a", 0.1929, 0.198, 0.4129], ["Fe", "1a", 0.7012, 0.7011, 0.8985], ["Ti", "1a", 0.4992, 0.5012, 0.4983], ["Sb", "1a", 0.3283, 0.3375, 0.9988], ["Sb", "1a", 0.8405, 0.8423, 0.4776], ["P", "1a", 0.104, 0.4032, 0.6872], ["P", "1a", 0.3211, 0.8962, 0.1817], ["P", "1a", 0.4036, 0.8091, 0.6832], ["P", "1a", 0.598, 0.32, 0.1882], ["P", "1a", 0.8081, 0.1045, 0.6872], ["P", "1a", 0.8918, 0.6, 0.1887], ["O", "1a", 0.0795, 0.2456, 0.8619], ["O", "1a", 0.091, 0.4326, 0.193], ["O", "1a", 0.1386, 0.3677, 0.5196], ["O", "1a", 0.141, 0.8995, 0.1885], ["O", "1a", 0.2486, 0.8189, 0.8577], ["O", "1a", 0.26, 0.4652, 0.6557], ["O", "1a", 0.2831, 0.095, 0.188], ["O", "1a", 0.3672, 0.9762, 0.5146], ["O", "1a", 0.3779, 0.7476, 0.3489], ["O", "1a", 0.4311, 0.2871, 0.1882], ["O", "1a", 0.4637, 0.6223, 0.6537], ["O", "1a", 0.4828, 0.8787, 0.0076], ["O", "1a", 0.5195, 0.3764, 0.3556], ["O", "1a", 0.5887, 0.8067, 0.6848], ["O", "1a", 0.6204, 0.2624, 0.6606], ["O", "1a", 0.6339, 0.4811, 0.0137], ["O", "1a", 0.7452, 0.5204, 0.3502], ["O", "1a", 0.7646, 0.1368, 0.2012], ["O", "1a", 0.8033, 0.9214, 0.6905], ["O", "1a", 0.8244, 0.0744, 0.8606], ["O", "1a", 0.8771, 0.6374, 0.0095], ["O", "1a", 0.8927, 0.766, 0.2052], ["O", "1a", 0.919, 0.5866, 0.6904], ["O", "1a", 0.9729, 0.1413, 0.5179]], "relaxed_in": "r²SCAN+U (U = 2.5 eV on Fe and 1.4 eV on Ti)", "starting_structure": "a calculated one from the Materials Project"}, "ground_state": {"method": "r²SCAN+U", "program": "dft", "energy_above_hull_meV_per_atom": 52, "magnetic_order": "ferrimagnetic"}, "notes_on_the_results": {"notes": ["The slab of (1 1 2) gave no values. A run needed more time or memory than it was given.", "The remaining notes are on the crystal's structure and ground state.", "The crystal's relaxation began in space group R3 with 36 atoms in the primitive cell, and didn't keep that symmetry."]}, "run_times": {"this_calculation": ["The learned potential PET-OMat, first guess at the structure, which DFT may not use (36 atoms): 17 s on 4 vCPUs (AMD EPYC).", "The learned potential PET-OMat, screening and relaxations of candidate slabs, 7 runs: from 7 s (at most 96 atoms) to 13 min (at most 96 atoms, 7 faces) on 16 vCPUs, summing to 40 min.", "r²SCAN+U single point, 9 runs (spin-polarised): from 61 s (36 atoms, 96 k-points) to 55 min (180 atoms, 12 k-points, cell with vacuum) on 16 vCPUs (AMD EPYC), summing to 2.5 h.", "r²SCAN+U single point, 3 runs (spin-polarised, cell with vacuum): from 13 min (108 atoms, 16 k-points) to 84 min (108 atoms, 49 k-points) on 32 vCPUs, summing to 2.9 h.", "r²SCAN+U single point, out of memory, 2 runs (180 atoms, 35 k-points, spin-polarised, cell with vacuum): 1.9 to 2.8 min each on 32 vCPUs (Intel Xeon).", "r²SCAN+U single point with band energies, 2 runs (36 atoms, bands at 1 k-point, spin-polarised): 30 s (3×3×3 k-mesh) and 66 s (60 k-points) on 16 vCPUs (AMD EPYC).", "HSE06 single point with band energies, 2 runs (36 atoms, 3×3×3 k-mesh, bands at 2 k-points, spin-polarised): 2.9 to 3.8 min each on 32 vCPUs.", "PBEsol+U single point, 2 runs (36 atoms, 8 k-points, spin-polarised): 43 s each on 4 vCPUs (AMD EPYC).", "PBEsol+U search for the lowest filling of the orbitals (36 atoms, 8 k-points, spin-polarised, light settings): 4.1 min on 4 vCPUs (AMD EPYC).", "Together these used 149 vCPU-hours."]}}